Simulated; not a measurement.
{"formula": "ZnAl2S4", "space_group": "Fd-3m", "property": "point defect", "of": {"defect": "Fe on Zn's site"}, "method": {"name": "HSE06 supercell at one k-point, with the atoms held where r²SCAN left them after a search in PBEsol, and corrected for its size", "program": "VASP 6.6.1, with our DFT code for the band gap and the permittivities, and pydefect 0.10.1 for the correction", "known_error": "Twelve levels of V to Ni in five semiconductors, none an oxide or halide, lay 0.2 eV too near the valence band on average and up to 0.75."}, "notes": ["Where Fe has a partly filled d or f shell, its levels are less sure, since its structures and spins are r²SCAN's, and a hybrid too can misplace such a shell.", "An electron that might trap itself beside it wasn't sought. Only the nearest neighbours are listed, so longer bonds may be left out.", "The remaining notes are on the crystal's structure and ground state.", "The gap in r²SCAN is typically 20 to 30% too narrow, by our tests."], "caution": "Some of these results are doubtful; see the notes after them.", "structure": {"origin_choice": 2, "cell": {"a": 10.017}, "sites": [["Zn", "8a", 0.125, 0.125, 0.125], ["Al", "16d", 0.5, 0.5, 0.5], ["S", "32e", 0.2593, 0.2593, 0.2593]], "relaxed_in": "r²SCAN", "starting_structure": "a measured one from the Crystallography Open Database"}, "values": {"host_band_gap_eV": 3.43, "stable_charges": [1, 0, -1], "transition_levels": [{"charges": "+1/0", "above_valence_band_eV": 0.79, "below_conduction_band_eV": 2.64}, {"charges": "0/-1", "above_valence_band_eV": 3.01, "below_conduction_band_eV": 0.42}]}, "ground_state": {"method": "r²SCAN", "program": "our DFT code", "energy_above_hull_meV_per_atom": 0, "magnetic_order": "none"}, "notes_on_the_results": {"notes": ["Charges from +4 to −2 were calculated, in a supercell of 56 atoms whose images lie 10.0 Å apart. There, at one mean-value k-point, away from Γ, VASP relaxed 32 defect structures with PBEsol, and then, with r²SCAN, the best at each charge that the defect held. A relaxation stops, often at its first step in the second functional, once it is predicted to gain under 4 meV more in the first or 8 meV in the second, and that gain is counted. One that runs out of steps may have up to 50 meV left. The size correction (after Kumagai and Oba) uses a static permittivity of 10.6.", "VASP then ran HSE06 on three of the defect's structures and on the perfect cell, with the atoms held. Those are the states that were stable in r²SCAN or might become so, and the hybrid hasn't tested any other charge. The valence-band top is the perfect cell's highest level, moved by r²SCAN's step from its k-point to the true top, and the gap of 3.4 eV is HSE06's by our DFT code.", "As the Fermi level rises through the gap, the defect's charge goes from +1 to 0, then −1. (+1/0) lies 0.79 eV above the valence-band top and 2.64 eV below the conduction-band bottom. (0/−1) lies 3.01 eV above the valence-band top and 0.42 eV below the conduction-band bottom.", "Counting from the valence-band top, the study from r²SCAN's energies, in the same gap, has (+1/0) at 1.32 eV; (0/−1) at 2.77 eV.", "At a charge of 0, with four unpaired electrons and 96% of the atoms' spin on one Fe, it has 4 S at 2.34 Å, where Zn had 4 S at 2.33 Å. At a charge of −1, with three unpaired electrons and 98% of the atoms' spin on one Fe, it has 4 S at 2.33 Å, where Zn had 4 S at 2.33 Å. At a charge of +1, with five unpaired electrons and 87% of the atoms' spin on one Fe, it has 4 S at 2.29 Å, where Zn had 4 S at 2.33 Å.", "HSE06 often makes so wide a gap too narrow, by a few tenths of an eV or, in the widest, by over 2 eV, so levels may lie further from one edge or both than is given, and one just inside the true gap may be missed."]}, "run_times": {"this_property": ["Our DFT code, r²SCAN single point (14 atoms, 4×4×4 k-mesh): 5 s on 4 vCPUs (Intel Xeon).", "Our DFT code, HSE06 single point with band energies (14 atoms, 4×4×4 k-mesh, bands at 1 k-point): 45 s on 16 vCPUs (Intel Xeon).", "Our DFT code, r²SCAN single point with band energies (14 atoms, 4×4×4 k-mesh, bands at 4 k-points): 5 s on 4 vCPUs (Intel Xeon).", "Our DFT code, r²SCAN DFPT Γ-point phonons, permittivity and Born charges with their ground state (14 atoms, 4×4×4 k-mesh, further k-points of its own for the field's response): 23 s on 16 vCPUs (Intel Xeon).", "pydefect, finite-size charge corrections, 38 runs: 2 to 3 s each on 4 vCPUs, summing to 89 s.", "Its runs, timed or not, include those on the perfect crystal, and the semilocal search for the defect's structures."]}}